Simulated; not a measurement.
{"formula": "Rb2NpO5", "space_group": "P4/mmm", "property": "band gap", "method": {"name": "HSE06, without phonons or spin–orbit coupling", "program": "dft", "known_error": "In our tests HSE06 left no gap in two magnets that are measured to have one of about 1 eV or more."}, "notes": ["The calculation keeps the crystal's symmetry, so it could miss a gap that needs orbitals or charges to order, or atoms to pair.", "The remaining notes are on the crystal's structure and ground state.", "Without a U, r²SCAN can turn an insulating oxide or halide with moments into a metal.", "r²SCAN can give a metal moments that are too large, or that the real one lacks, and can choose the wrong order."], "caution": "The crystal's structure or ground state is in some doubt; see the notes after the results.", "values": {"band_gap_eV": 0.0, "sizes_of_the_largest_moments_within_atomic_spheres_μB": {"O": 0.32}}, "structure": {"cell": {"a": 6.29, "c": 4.331}, "sites": [["Rb", "2e", 0, 0.5, 0.5], ["Np", "1a", 0, 0, 0], ["O", "1b", 0, 0, 0.5], ["O", "4j", 0.2117, 0.2117, 0]], "relaxed_in": "r²SCAN", "starting_structure": "a calculated one from the Alexandria database"}, "ground_state": {"method": "r²SCAN", "program": "dft", "energy_above_hull_meV_per_atom": 153, "band_gap_eV": 0.0, "band_gap_with_spin_orbit_eV": 0.0, "magnetic_order": "antiferromagnetic", "kind_of_order_is_decided_in_this_method": false}, "notes_on_the_results": {"notes": ["The remaining notes are on the crystal's structure and ground state.", "The magnetic order is undecided, since the lowest states are too close to rank with confidence.", "Spin–orbit coupling takes the ground state's density of states at the Fermi level from 0.40 to 0.63 per eV per atom. So large a change may come from a sharp peak, and is then unreliable.", "The moments vanish in a run with spin–orbit coupling, so the magnetic order that is given may exist only without it."]}, "run_times": {"this_property": ["HSE06 single point with band energies (16 atoms, 63 k-points, bands at 7 k-points, spin-polarised): 11 min on 16 vCPUs (Intel Xeon).", "PBEsol+U single point, 2 runs (16 atoms, 8 k-points, spin-polarised): 9 to 10 s each on 4 vCPUs (Intel Xeon).", "HSE06 single point (16 atoms, 63 k-points, spin-polarised): 6.0 min on 16 vCPUs (Intel Xeon).", "Together these used 4.5 vCPU-hours."]}}